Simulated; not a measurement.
{"formula": "CrN", "space_group": "Fm-3m", "property": "relaxed structure and ground state", "method": {"name": "r²SCAN+rVV10", "program": "dft", "in_general": "The crystal is relaxed with density functional theory in a plane-wave PAW code, using r²SCAN+rVV10, with spin. That is r²SCAN, a meta-GGA functional, with the nonlocal rVV10 term for dispersion forces. DFT starts from a learned potential's guess (PET-MAD or PET-OMat) where that lies near the starting structure, and from the starting structure too where the guess goes far. A few collinear magnetic orders are tried wherever a moment survives, and the relaxation keeps the starting symmetry unless such an order lowers it. All this is at 0 K, for perfectly ordered crystals, without zero-point energy, spin–orbit coupling or a Hubbard U."}, "structure": {"cell": {"a": 4.132}, "sites": [["Cr", "4a", 0, 0, 0], ["N", "4b", 0.5, 0.5, 0.5]], "relaxed_in": "r²SCAN+rVV10", "starting_structure": "a measured one from the Crystallography Open Database", "before_relaxation": {"space_group": "Fm-3m", "cell": {"a": 4.148}, "sites": [["Cr", "4a", 0, 0, 0], ["N", "4b", 0.5, 0.5, 0.5]]}}, "values": {"volume_Å3_per_atom": 8.82, "density_g_per_cm3": 6.21, "formation_energy_eV_per_atom": -0.933, "cohesive_energy_eV_per_atom": 5.2, "band_gap_eV": 0.27, "least_direct_gap_eV": 0.64, "magnetic_order": "antiferromagnetic", "net_spin_moment_μB_per_formula_unit": 0.0, "largest_atomic_spin_moment_μB": 2.31}, "measured": ["Measured at an unlisted temperature: a = 4.148 Å (Nolze et al., Mineralogical Magazine, 2006; COD 9016422). The relaxed volume is 1.1% smaller."], "notes_on_the_results": {"notes": ["Relaxed CrN: space group Fm-3m, 2 atoms in the primitive cell, 8.82 Å³ per atom, 6.21 g/cm³", "Neighbours: Cr has 6 N at 2.07 Å and 12 Cr at 2.92 Å [CrN₆ octahedron]. N has 6 Cr at 2.07 Å.", "Formation energy: −0.933 eV per atom, from antiferromagnetic bcc Cr (space group Im-3m) and N₂ molecules.", "Cohesive energy: 5.20 eV per atom, from free atoms. The elements' own are Cr 3.75, N 4.80.", "Magnetism: antiferromagnetic, with no net moment. Spins are opposed in half of the Cr–Cr pairs at 2.92 Å and in 2/3 at 4.13 Å. The spins form (110) layers 1.5 Å apart, two up and two down. The pairs that N bridges at over 140° are Cr–N–Cr at 4.13 Å (180°), 2/3 opposed. The moments within atomic spheres, whose radii are about 0.4 of each atom's shortest bond and so grow with it, are Cr ±2.31 μB.", "This is the lowest state found from nine collinear starts. On the structure relaxed from parallel spins, rougher runs with fewer k-points give the states these energies in meV per Cr, by the share of Cr–Cr pairs that are opposed: 2/3 at 2.95 Å and 1/3 at 4.17 Å, −216; half at 2.95 Å and all at 4.17 Å, −208; 7/12 at 2.95 Å and half at 4.17 Å, −205; this order (half at 2.95 Å and 2/3 at 4.17 Å), −196; parallel, 0. With each relaxed and with the full k-points, this state lies 258 meV per Cr below parallel spins. The order that is lowest in the list ends 31 meV per Cr above this one. The list leaves out further states, from −182 up.", "This order strains the crystal by up to 1.7% and shifts atoms by up to 0.08 Å, which is averaged out in the structure above.", "Band gap (r²SCAN+rVV10): 0.27 eV, indirect. The least direct gap is 0.64 eV. That is in the zone of the magnetic cell, which is 4 times as large as the crystal's primitive cell and folds its bands."]}, "run_times": {"this_calculation": ["r²SCAN+rVV10 single point, 11 runs: from 2 s (2 atoms, 8×8×8 k-mesh, spin-polarised) to 24 s (4 atoms, 1,728 k-points, spin-polarised) on 4 vCPUs (Intel Xeon), summing to 2.3 min.", "r²SCAN+rVV10 single point, 5 runs (8 atoms, spin-polarised): from 7 s (1,024 k-points, light settings) to 29 s (864 k-points, light settings) on 16 vCPUs (Intel Xeon), summing to 83 s.", "r²SCAN+rVV10 relaxation, 3 runs (spin-polarised): from 15 s (2 atoms, 17×17×17 k-mesh, 5 steps) to 80 s (4 atoms, 500 k-points, 5 steps) on 4 vCPUs (Intel Xeon), summing to 2.4 min.", "r²SCAN+rVV10 relaxation, 5 runs (8 atoms, spin-polarised): from 25 s (256 k-points, 6 steps) to 1.9 min (240 k-points, 10 steps) on 16 vCPUs (Intel Xeon), summing to 4.4 min.", "r²SCAN+rVV10 single point with band energies, 3 runs (8 atoms, 864 k-points, spin-polarised): from 6 s (bands at 10 k-points) to 50 s (bands at 301 k-points) on 16 vCPUs (Intel Xeon), summing to 65 s.", "Together these used 2.1 vCPU-hours."]}}